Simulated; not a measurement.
{"formula": "YPd5Sn2", "space_group": "Immm", "property": "electric field gradients and quadrupole couplings", "method": {"name": "r²SCAN", "program": "our DFT code", "known_error": "In our tests on 74 crystals, 83 quadrupole couplings of various elements lay typically 10% from the measured ones, and within 25% four times in five, though small ones can be far off."}, "notes": ["The gradients are for atoms at rest. Vzz is the tensor's principal value of largest size. A coupling is the size of eQVzz/h, for the isotope's tabulated quadrupole moment Q (Stone, IAEA, INDC(NDS)-0833, 2021). A site's number counts its element's sites in the structure's order.", "Spin–orbit coupling is left out, which can move the gradients at and beside Sn. In our tests it moved some heavy elements' by next to nothing, and Bi's in Bi₂Se₃ by over half."], "caution": "Some of these results are doubtful; see the notes after them.", "structure": {"cell": {"a": 4.203, "b": 5.697, "c": 12.644}, "sites": [["Y", "2a", 0, 0, 0], ["Pd", "2d", 0.5, 0, 0.5], ["Pd", "8l", 0, 0.2412, 0.3859], ["Sn", "4j", 0.5, 0, 0.2867]], "relaxed_in": "r²SCAN", "starting_structure": "a guess, made by putting other elements into a known structure and scaling its cell"}, "values": {"sites": {"Y": {"Vzz_1e21_V_per_m2": 7.48, "asymmetry": 0.68}, "Pd1": {"Vzz_1e21_V_per_m2": 12.7, "asymmetry": 0.21, "Vzz_axis": "along b (towards a neighbouring Y)", "isotope": "105Pd", "quadrupole_coupling_size_MHz": 202, "highest_NQR_line_MHz": 60.2}, "Pd2": {"Vzz_1e21_V_per_m2": -7.31, "asymmetry": 0.18, "Vzz_axis": "at 35° to its shortest bond (to Sn)", "isotope": "105Pd", "quadrupole_coupling_size_MHz": 117, "highest_NQR_line_MHz": 34.7}, "Sn": {"Vzz_1e21_V_per_m2": -23.1, "asymmetry": 0.03}}}, "ground_state": {"method": "r²SCAN", "program": "our DFT code", "energy_above_hull_meV_per_atom": 54, "magnetic_order": "none"}, "notes_on_the_results": {"notes": ["By Löwdin's projections, Pd1's d orbitals hold 9.37 electrons, and dxy + dx²−y² − (dxz + dyz)/2 − dz² is +0.01, with z along the axis of Vzz; Pd2's d orbitals hold 9.37 electrons, and dxy + dx²−y² − (dxz + dyz)/2 − dz² is +0.04, with z along the axis of Vzz. These counts move charge from anions to cations, so they compare only between sites with like neighbours, and to about 0.03 electron. A positive imbalance makes Vzz more positive, but uneven p orbitals, which aren't counted, often outweigh it.", "The gradient at Pd1 and Pd2 is what is left of large parts that cancel. In our repeats of gradients over 0.3 × 10²¹ V/m² that passed our other checks, our DFT code's and VASP's sizes differed by over a quarter at 3 of 36 sites of Pd and 12 of 55 of Pt.", "At Y and Sn, a coarser mesh of k-points may change the gradient by up to a quarter, or by 0.04 × 10²¹ V/m² where it is small.", "The remaining notes are on the crystal's structure and ground state.", "The crystal's relaxation moved far from the starting structure."]}, "run_times": {"this_property": ["Our DFT code, r²SCAN single point with electric field gradients, 2 runs (8 atoms): 13 s (1,280 k-points) and 17 s (2,560 k-points) on 16 vCPUs (AMD EPYC).", "Our DFT code, r²SCAN single point (8 atoms, 576 k-points): 29 s on 4 vCPUs (AMD EPYC).", "Together these used 9.9 vCPU-minutes."]}}